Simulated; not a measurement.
{"formula": "Ba3CuAu", "space_group": "C2/m", "property": "plasma frequency and Fermi velocity", "method": {"name": "r²SCAN+rVV10", "program": "The DFT code and BoltzTraP2 26.3.1", "known_error": "In our tests on 28 metals, its plasma frequencies missed the measured ones by 13% in the median and were mostly too high, most of all in the magnets Fe and FeSn, at 1.7 and 2.6 times the measured."}, "notes": ["BoltzTraP2 interpolated the bands from 2953 irreducible k-points. The sums over the Fermi surface are at 300 K, without spin–orbit coupling. The plasma frequency is Drude's, unscreened. All electrons are taken to have one mean free path λ, which isn't calculated. Correlations that make electrons heavier are left out.", "These are the figures of the magnetic order that is given, and can change much with that order."], "caution": "The crystal's structure or ground state is in some doubt; see the notes after the results.", "structure": {"cell": {"a": 19.035, "b": 4.33, "c": 9.877, "beta": 101.48}, "sites": [["Ba", "4i", 0.0558, 0, 0.3534], ["Ba", "4i", 0.2206, 0, 0.7], ["Ba", "4i", 0.3979, 0, 0.0421], ["Cu", "4i", 0.2317, 0, 0.0333], ["Au", "4i", 0.421, 0, 0.3836]], "relaxed_in": "r²SCAN+rVV10", "starting_structure": "a calculated one from the Alexandria database"}, "values": {"plasma_frequency_eV": 1.93, "rms_fermi_velocity_1e5_m_per_s": 2.69, "resistivity_times_mean_free_path_1e-16_ohm_m2": 39.3, "lowest_plasma_frequency_eV": 1.57, "highest_plasma_frequency_eV": 2.17, "resistivity_times_mean_free_path_along_best_axis_1e-16_ohm_m2": 32.8, "resistivity_times_mean_free_path_along_worst_axis_1e-16_ohm_m2": 56.3, "spin_polarisation_of_current_percent": 6}, "ground_state": {"method": "r²SCAN+rVV10", "program": "dft", "energy_above_hull_meV_per_atom": 32, "magnetic_order": "ferromagnetic", "kind_of_order_is_decided_in_this_method": false}, "notes_on_the_results": {"notes": ["The plasma frequency is 2.17 eV at 5° from a, 2.00 along b and 1.57 at 5° from the normal to the ab plane, with a root mean square of 1.93.", "The resistivity times λ is 32.8 × 10⁻¹⁶ Ω m² at 4° from a, 35.7 along b and 56.3 at 4° from the normal to the ab plane, with a harmonic mean of 39.3.", "The mean plasma frequency is 1.40 eV for the majority spin and 1.33 eV for the minority spin, which add in squares. In these sums the two spins have 0.37 and 0.42 states per eV and atom, with root-mean-square velocities of 2.86 and 2.52 × 10⁵ m/s. With one relaxation time, the current's spin polarisation is 6%, in favour of the majority spin.", "The remaining notes are on the crystal's structure and ground state.", "The magnetic order is undecided, since no order with opposed spins was tried. DFT often gives a metal weak moments that the real one lacks, so this one's may not be real."]}, "run_times": {"this_property": ["r²SCAN+rVV10 single point with band energies, 14 runs (10 atoms, 240 k-points, spin-polarised): from 52 s (bands at 60 k-points) to 1.8 min (bands at 585 k-points) on 16 vCPUs (AMD EPYC), summing to 20 min.", "BoltzTraP2, band interpolation and Boltzmann transport, 5 runs (10 atoms): from 3 s (16 bands, 60 irreducible k-points) to 50 s (16 bands, 2,953 irreducible k-points) on 4 vCPUs (AMD EPYC), summing to 67 s.", "Together these used 5.5 vCPU-hours."]}}